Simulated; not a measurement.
{"material": "amorphous SiO₂/largely crystalline HfO₂ with an oxide layer of 75% Sn and 25% Tc", "family": "dipole layers between amorphous silica and largely crystalline hafnia", "design": {"dopant": "Tc", "codopant": "Sn", "share": 75}, "added_cations_1e14_per_cm2": {"Sn": 5.44, "Tc": 1.81}, "method": "Learned potentials made this structure. NEP89 quenched the two films, and PET-MAD relaxed them, and then, with every mass set to 25 u, melted the middle of the stack at 5000 K, held it at 3200 K for 4.5 ps, cooled it to 1400 K in 9 ps and then to 100 K, and relaxed it. r²SCAN in our DFT code at 500 eV (PAW, Γ point, dipole correction) then relaxed it for up to 12 steps, towards 0.12 eV/Å. Atoms tagged 0 stayed where the potentials put them, and those tagged 2 moved as one body. The undoped stacks' and crystalline oxides' values were calculated beforehand in our DFT code, with the same PAW files. A threshold shift is the vacuum step of a blank, which is the same stack with a layer of HfO₂, less this stack's. In trials with Tc alone, no chain of bonds joined the silica to the hafnia in 8 of 11 cells. The shift of such a cell is that of two separate faces with the oxide between them, and not of a bonded gate stack.", "check_against_measurements": {"summary": "This method missed its check against measured shifts twice. At first, against the stack with no layer, only three of La, Al, Y, Mg and Sc had the right sign, where four were asked. The blank was brought in after that, and Ti, Ta, Sr and three lanthanides were tried, the last with Y standing in for them in the melt. Differences between layers were then 0.32 V off (root mean square), where 0.25 was allowed and predicting no change gives 0.44. Against the blank, ten of the 11 shifts were too negative, and two of the three measured as positive weren't reproduced. The most negative shift was about twice the largest reported for it, and for the four new elements with negative measured shifts, differences were no better than predicting none. So the check supports a large change's direction, and not its size. Most measured doses are unknown, and two values are inferred from abstracts. The other elements, and the gap, thickness and energy, are unchecked.", "properties": {"threshold shift": {"bar": "missed, with differences between layers 0.32 V off, where 0.25 was allowed and predicting no change gives 0.44, and two of three measured positive shifts not reproduced", "least_change_taken_as_resolved": "0.75 V"}}}, "limits": "There is no silicon channel, gate metal or fixed charge, and the layer was put at the interface by hand. The potentials have no explicit long-range electrostatics. PET-MAD's energies favour large dipoles more than r²SCAN's do, so it probably exaggerates differences between layers. The slab's free faces can set its gap. The melt's height is fixed by an assumed volume for each oxide, which the added thickness mostly repeats.", "zero_of_the_shifts": "The blank only adds HfO₂ to HfO₂, which should shift nothing, yet its vacuum step lies 0.26 ± 0.05 V from that of the stack with no layer, for an unknown cause. So the zero of these shifts is unsure by about that much, and those from the blank were mostly more negative than the measured ones.", "cells": 110, "threshold_shift_V": {"mean": 0.016, "standard_error": 0.079}, "added_thickness_angstrom": {"mean": 3.597, "standard_error": 0.025}, "slab_gap_r2SCAN_plus_HSE06_opening_eV": {"mean": 2.282, "standard_error": 0.087}, "energy_per_cation_from_crystalline_oxide_eV": {"mean": 0.608, "standard_error": 0.041}, "single_cells_shifts_V": [0.52, -0.6, 0.09, 0.3, 0.23, 0.17, 0.42, -0.52, -0.17, -0.5, 0.84, 0.36, 0.14, 0.82, 0.4, 0.1, -0.39, 1.42, 0.39, 0.14, 0.11, -0.47, -0.28, -0.11, 0.42, 0.23, -0.47, 0.27, 0.84, -0.72, -0.02, 0.83, 0.35, -0.7, 1.04, -0.24, 0.2, 0.07, -1.22, 1.31, -0.48, 0.26, -1.29, -0.1, 0.42, -0.71, 0.74, 1.31, 0.5, -0.66, 0.43, 0.12, -0.33, 0.43, -0.68, 0.87, -1.48, -0.04, 0.49, 0.1, -0.52, 0.39, 0.35, -1.19, -0.36, -3.01, 0.3, 0.35, -0.41, -0.97, -0.53, -0.88, -1.21, 0.13, -0.17, 0.72, 0.15, -0.46, 1.08, 0.82, -0.01, -0.4, -1.7, -0.61, -0.02, -1.78, 2.1, -0.93, 0.21, -0.04, -0.07, 1.36, 0.66, -0.4, 0.42, -1.28, -0.04, -1.53, 2.45, 1.08, 0.77, -0.72, -0.2, -0.08, 2.27, -0.02, -0.76, -0.79, 0.44, 1.29], "report": "Means over 110 cells, each ± its standard error. Learned potentials melted, quenched and relaxed them, and r²SCAN relaxed their middles further.\nLeft out: 16 because the gap was under 0.2 eV; 1 because two atoms came too close in each of three melts; 1 because an atom of the melt reached an outer face.\nThreshold shift from the blank: +0.02 ± 0.08 V. Single cells scatter by 0.83 V, with quartiles of −0.48, +0.10 and +0.42 V.\nThat is a dipole of +0.01 ± 0.03 D for each added cation, counted positive where the hafnia's side is positive.\nFrom the stack with no layer, the shift would be +0.30 ± 0.08 V. The check against measurements didn't settle which zero is better.\nFormal ionic charges on the same atoms, with no electronic screening, would give +1.17 ± 0.54 V from the blank.\nIn 4 of the cells, HSE06 at fixed atoms moves the shift by −0.02 ± 0.02 V. That isn't included.\nNo measured shift was compared for Sn.\nNo measured shift was compared for Tc.\nSn: effective coordination number 4.8, with Sn–O bonds of 2.02 Å. Of its oxygens, 31% also bind Si and 55% Hf. Its depths have a standard deviation of 2.3 Å.\nTc: effective coordination number 4.0, with Tc–O bonds of 1.74 Å. Of its oxygens, 5% also bind Si and 43% Hf. Its depths have a standard deviation of 1.4 Å.\nAgainst the stack with no layer, Si–O–Si bridges change by −0.7 ± 0.2 a cell, and oxygens on just one Si by +1.5 ± 0.4. Against the blank, whose HfO₂ itself opens about two bridges, they change by +1.5 ± 0.2 and −2.9 ± 0.4.\nCells with an O–O bond: 8.\nThickness added to the stack with no layer: +3.60 ± 0.03 Å. The melt was held 3.53 Å taller, by an assumed 48.6 Å³ for each added cation with its oxygen, so this thickness mostly repeats an input.\nGap of the whole slab: 2.28 ± 0.09 eV, against 5.08 in the blank. It is r²SCAN's mean of 1.28 eV, plus the 1.01 eV that HSE06 adds in 4 of the cells.\nIn r²SCAN the highest filled state lies 95% on O, with 30% in the two unmelted outer layers. In r²SCAN the lowest empty state lies 49% on O, 47% on Tc, with 0% in the two unmelted outer layers. A state's shares are as our DFT code divides it among the atoms, and another division would give other shares.\nEnergy to take in a cation from SnO₂ (space group 136, relaxed in r²SCAN in VASP) and Tc₂O₇ (space group 61, at its PBEsol structure): +0.61 ± 0.04 eV. It includes what the fast quench leaves in the glass.\nIn trials with Tc alone, no chain of bonds joined the silica to the hafnia in 8 of 11 cells. The shift of such a cell is that of two separate faces with the oxide between them, and not of a bonded gate stack.\nr²SCAN's root mean square force on the melted atoms was 0.27 eV/Å before it relaxed them. The largest force left in a cell has a median of 0.11 eV/Å, and is at most 1.59.", "run_times": ["melt and quench of 2 cells with the learned potential PET-MAD, 64 runs (171 atoms): 4,347 to 7,940 s each on 4 vCPUs (AMD EPYC).", "r²SCAN relaxation in our DFT code, 126 runs (171 atoms): 133 to 1,594 s each on 16 vCPUs (AMD EPYC, Intel Xeon).", "HSE06 single point in our DFT code, 4 runs (171 atoms): 742 to 1,314 s each on 16 vCPUs (AMD EPYC)."]}